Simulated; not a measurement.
{"formula": "TiAg3", "space_group": "P4/nmm", "property": "optical response and colour of a metal", "method": {"name": "r²SCAN", "program": "dft", "known_error": "In our tests on 21 metals, its reflectance near 633 nm missed the measured one by 4 percentage points in the median, but by 19 to 28 in copper, TiN and AuAl₂, and in an earlier test by 38 in VN."}, "notes": ["The spectrum is that of independent particles, without local fields or spin–orbit coupling. The free electrons' damping isn't calculated, but taken as 0.1 eV. The transitions between bands are smeared by 0.1 eV, and their lifetimes, which would smooth peaks and dips, are left out.", "A reflectance is a flat surface's at normal incidence, and the colour is that of its mirror reflection in daylight. They and ε are means over polarisations. The film is free-standing and has that mean ε, and the sunlight is AM1.5G. The sphere is far smaller than the wavelength, and a value for a range is a mean over photon energy. The dip is the lowest clear local minimum from 390 to 750 nm, and its place is only rough.", "r²SCAN puts the filled d bands of Ag too high, so any transitions from them begin too low, in a true metal by some tenths of an eV.", "The lowest plasmon is taken as the first energy at which ε₁ rises through zero with an ε₂ under 2, or under 5 if that zero is sharp. The strongest peak of energy loss can lie far higher. Over 8 eV ε₁ often grazes zero, so the plasmon can be many eV wide, and another zero could have counted. Its energy hasn't been tested against measurement."], "structure": {"origin_choice": 2, "cell": {"a": 2.887, "c": 16.514}, "sites": [["Ti", "2c", 0.25, 0.25, 0.0575], ["Ag", "2c", 0.25, 0.25, 0.3121], ["Ag", "2c", 0.25, 0.25, 0.5626], ["Ag", "2c", 0.25, 0.25, 0.8142]], "relaxed_in": "r²SCAN", "starting_structure": "a calculated one from the Alexandria database"}, "values": {"unscreened_plasma_energy_of_free_electrons_eV": 5.31, "least_unscreened_plasma_energy_over_polarisations_eV": 4.63, "polarisation_of_plasmon_and_onset": "across c", "lowest_plasmon_eV": 8.78, "interband_onset_eV": null, "reflectance_percent": {"450 nm": 72, "550 nm": 74, "633 nm": 73, "650 nm": 73}, "permittivity_at_633_nm": {"ε1": -17, "ε2": 21}, "dip_in_reflectance": {"wavelength_nm": 740, "reflectance_percent": 68}, "interband_ε2": {"0.5 eV": 57, "0.75 eV": 46, "1 eV": 53, "1.25 eV": 33, "1.5 eV": 26, "2 eV": 19, "3 eV": 4.1, "5 eV": 5.0}, "plasmonic_quality_−ε1/ε2_at_633_nm": 0.82, "colour_CIELAB": {"L*": 89, "a*": -1, "b*": 2, "C*": 2}, "sunlight_absorbed_by_an_opaque_piece_percent": 28, "daylight_through_a_10_nm_film_percent": 24, "width_of_hyperbolic_range_eV": 0.0, "absorption_of_a_small_sphere_in_water_um2_per_um3": {"400 to 700 nm": 22, "700 to 1350 nm": 3.9}, "mean_interband_ε2_from_800_to_2500_nm": 41}, "ground_state": {"method": "r²SCAN", "program": "dft", "energy_above_hull_meV_per_atom": 2, "magnetic_order": "none"}, "notes_on_the_results": {"notes": ["The free electrons' plasma energy is 5.31 eV (5.6 across c and 4.6 along c). The plasmon is given for light polarised across c, where the crystal conducts best. With the transitions between bands, the lowest plasmon lies at 8.78 eV, where that polarisation's ε₁ rises through zero and ε₂, with the free electrons' part, is 1.7.", "Up to 8 eV, the mean ε₂ of the transitions between bands has a local peak of 7.9 at 3.9 eV. For light polarised across c, the ε₂ of the transitions between bands is already over 1 at 0.3 eV, the lowest energy that is looked at, so no onset is given. A clear window, in which it stays under 1 just above the plasmon, is looked for only where the plasmon lies under 5 eV.", "At 633 nm, depending on the polarisation, it reflects 72% across c and 75% along c, a contrast of 3 points.", "Between 0.5 and 5 eV, a small sphere of it in water absorbs with its most prominent peak at 3.10 eV, where its cross-section for each volume is 83 μm² per μm³ and ε is −3.3 + 2.8i for the polarisation that absorbs most. The sphere's plasmon needs ε₁ near −3.5 and a small ε₂.", "From 0.59 eV to 0.96 eV, ε₁ is negative for one polarisation and positive for another, and that is the widest of several such stretches. But to count as hyperbolic it has to be larger in size than ε₂ in both, and no such range is 0.05 eV wide. Within that stretch it comes nearest at 0.64 eV, where ε is −80 + 45i across c and 14 + 71i along c."]}, "run_times": {"this_property": ["r²SCAN single point with independent-particle optics (8 atoms, 484 k-points, 52 empty bands): 48 min on 4 vCPUs (AMD EPYC)."]}}